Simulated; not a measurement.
{"formula": "K2Te2O7", "space_group": "Imma", "property": "spin–orbit splittings at the band edges", "method": {"name": "r²SCAN with spin–orbit coupling", "program": "dft", "known_error": "In our tests on 11 semiconductors with no atom heavier than tellurium, r²SCAN's split-off energies were typically 5% under the measured ones (in Carrier and Wei, arXiv:cond-mat/0403409), while its gaps are usually too narrow, and its spin splittings have had only one test against measurement (Sakano et al., arXiv:1205.3005)."}, "notes": ["The bands, and so the gap, were made self-consistent with spin–orbit coupling, with no atom moved.", "The crystal has an inversion, which with time reversal keeps every level twofold, so no band's spins are split.", "Coordinates of k are in the reciprocal axes of the conventional cell.", "The remaining notes are on the crystal's structure and ground state.", "The gap in r²SCAN is typically 20 to 30% too narrow, by our tests."], "values": {"r²SCAN_gap_without_the_coupling_eV": 1.21, "r²SCAN_gap_with_the_coupling_eV": 1.22, "valence_top_at": "zone-boundary point k = (0.5, 0, 0.5)", "conduction_bottom_at": "Γ", "valence_spin_splitting_meV": 0, "valence_spin_splitting_coefficient_α_eV_Å": 0, "conduction_spin_splitting_meV": 0, "conduction_spin_splitting_coefficient_α_eV_Å": 0}, "structure": {"cell": {"a": 7.431, "b": 10.343, "c": 7.921}, "sites": [["K", "4a", 0, 0, 0], ["K", "4c", 0.25, 0.25, 0.25], ["Te", "4b", 0, 0, 0.5], ["Te", "4d", 0.25, 0.25, 0.75], ["O", "4e", 0, 0.25, 0.8387], ["O", "8h", 0, 0.0816, 0.2993], ["O", "16j", 0.1986, 0.1222, 0.5794]], "relaxed_in": "r²SCAN", "starting_structure": "a calculated one from the Alexandria database"}, "ground_state": {"method": "r²SCAN", "program": "dft", "energy_above_hull_meV_per_atom": 0, "magnetic_order": "none"}, "notes_on_the_results": {"notes": ["Without the coupling, neither edge is a threefold level that lies clear of the other bands, so no split-off energy is given."]}, "run_times": {"this_property": ["r²SCAN+SOC single point with band energies (22 atoms, 3×3×3 k-mesh, with a search for the band edges over many further k-points): 22 s on 16 vCPUs (Intel Xeon)."]}}